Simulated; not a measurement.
{"step": "SiHCl3* → SiHCl2* + Cl*", "covered_by": "(EtCp)*, 3 in the cell, or 1.9 a nm²", "abbreviations": {"EtCp": "ethylcyclopentadienyl, C7H9"}, "face": "NiSi(111)", "about": "Part of a network of reactions for the thermal atomic layer deposition of NiSi on itself. The slab was cut from the crystal at rev-vdW-DF2's lattice (a = 5.156, b = 3.364, c = 5.600 Å), and is 8.2 Å thick, with its lowest 57% of atoms held and Ni and Si outermost. In rev-vdW-DF2 it had the lowest surface energy, by only 1 to 3%, of 39 endings of 9 low-index faces that aren't polar, each in its smallest cell, at chemical potentials midway between those of the film's equilibria with its two neighbouring solids. In rev-vdW-DF2's tests of this slab with Cl, CO and an adatom, a finer k-mesh than the energies' moved an energy of adsorption by up to 0.01 eV (0.8%), a wider cell (where the site was the same) by 0.009 eV (0.7%), and more held layers by 0.03 eV (2.3%), where the percentages are of those energies' mean size.", "method": "Plane-wave PAW DFT in our DFT code. rev-vdW-DF2 made the structures and vibrations, from starts that learned potentials proposed, and r²SCAN+rVV10, optB88-vdW and RPBE are single points on those structures. optB88-vdW is close kin to rev-vdW-DF2, so their agreement shows little. RPBE has no dispersion, so it binds large fragments too weakly, to the slab and to each other. A star marks what is adsorbed. Energies are electronic, with no zero-point energy unless they say so. PET-MAD ran with D3 dispersion. The slab is Ni56Si64, with its lowest 68 atoms held, in a cell of 1.54 nm² by 27.5 Å, with a dipole correction. Its k-mesh is 2×2 shifted for structures and 3×3 shifted for energies, which are extrapolated from a Gaussian smearing of 0.2 eV. Each energy had a search for lower electronic states. rev-vdW-DF2's also tested for a magnet, and the other methods have spin only where it found one. In a bond or a structure the slab's atoms are marked (s) and the layer's (l), and z is from the slab's highest atom under the layer alone. Atoms count as bonded within 1.22 times the sum of their covalent radii plus 0.1 Å, and hollows of different stacking aren't told apart. Wavenumbers are with the slab held still, so by the reduced mass the stretch of a bond to one of its atoms is too low, by up to about half where that atom is much the lighter. The layer is held still too, so the stretch of a heavy atom's bond to one of its light atoms can be several times too low. The layer's copies are spectators, and whatever the equation names is added to them. Every structure has that same count, which stay whole on the slab but are arranged anew, and its energy is taken against the layer alone, as its own search arranged it, which needn't be the lowest way. What is added can squeeze the spectators into the rest of a small cell, which can cost more than on a wide face at this coverage. Only a metal atom that is added, bare or in a complex, may bond to spectators, and not if one of its ligands is their like. Any other bond to one counts as another species, and so as another step. Whether such a layer would form, or last at a process's temperature, isn't tested here. Each reactant and product is at its lowest found, in a cell of its own with the whole layer. But SiHCl3* was sought by landing the free molecule, so a lower form may lie behind a barrier. A path may pass through such a form, and the values still count from the given one.", "the_layer_alone_in_rev-vdW-DF2": {"copies_by_their_bonds": {"C to 1 Si (×3)": 3}}, "search": "The learned potential PET-MAD began 18 scans and 40 guesses with the bonds half made, tried tops in 112 further arrangements of the spectators, and refined the lowest. DFT tried 1 of its lowest paths, and a lower one may exist. Moves between sites, of the spectators too, are taken to be faster than the step.", "known_errors": ["Against 15 barriers of small molecules on Ru, Rh, Ir and NiAl, derived from measurements (three are those of functionals that match molecular beams, one of them RPBE), the mean absolute error was 0.41 eV (46% of the mean size) in rev-vdW-DF2, 0.50 (55%) in r²SCAN+rVV10, 0.35 (39%) in optB88-vdW and 0.16 (18%) in RPBE. On average rev-vdW-DF2 put the 7 from the gas 0.56 eV (77%) too low, the 5 splittings on the surface 0.29 eV (31%) too low and the 3 recombinations 0.28 eV (22%) too high. In rev-vdW-DF2, 29 differences between them of over 0.2 eV (0.87 on average) were 58% off, and 86% had the right sign. So rev-vdW-DF2 missed our pass mark (0.2 eV and 25%, with differences under 50% off and 85% right in sign). RPBE met it. Trends between faces are barely tested. No measured case had a halogen, a precursor or a large ligand, or was on Mo or a silicide.", "That check is of clean faces. Among spectators only two values were checked, water's binding among O on Ru and CO's barrier to burning among O on Rh (with 0.44 of a layer, against the measured 0.5), and the mean absolute error was 0.18 eV (20% of the mean size) in rev-vdW-DF2, 0.33 (37%) in r²SCAN+rVV10, 0.18 (21%) in optB88-vdW and 0.27 (30%) in RPBE. These are too few for a pass.", "A lower arrangement may exist. A fragment that is no step's reactant has seldom had such a start.", "Of 161 random states and tops on covered faces, a search twice as long from another seed found one lower by over 0.1 eV for 29 (18%), by 1.12 eV at most, and only a higher one for 25. It found one for 1 of the 2 that had none.", "In 14 random cases with no spin in the narrower cells, VASP's r²SCAN+rVV10 gave the saddles' heights over their two ends within 0.008 eV of this program's on average (1.0% of their mean size), and 0.04 eV at worst."], "outcome": "The top is a saddle that was converged on DFT's forces, with a negative curvature along its mode. DFT relaxations from its two sides gave the structures before and after it. Those could stop at 0.05 eV/Å, so either may be a shelf and no true minimum.", "top_above_the_reactants_eV": {"covered": {"rev-vdW-DF2": 1.07, "r²SCAN+rVV10": 1.1, "optB88-vdW": 1.09, "RPBE": 1.38, "range": "0.31 eV, 27% of their mean size (0.03 eV without RPBE)"}}, "top_above_the_free_molecule_eV": {"covered": {"rev-vdW-DF2": 0.54, "r²SCAN+rVV10": 0.57, "optB88-vdW": 0.4, "RPBE": 1.7, "range": "1.30 eV, 162% of their mean size (0.17 eV without RPBE)", "signs": "agree"}}, "top_above_the_products_eV": {"covered": {"rev-vdW-DF2": 2.55, "r²SCAN+rVV10": 2.74, "optB88-vdW": 2.58, "RPBE": 2.77, "range": "0.22 eV, 8% of their mean size (0.19 eV without RPBE)"}}, "reaction_energy_eV": {"covered": {"rev-vdW-DF2": -1.49, "r²SCAN+rVV10": -1.64, "optB88-vdW": -1.49, "RPBE": -1.39, "range": "0.25 eV, 17% of their mean size (0.15 eV without RPBE)", "signs": "agree"}, "clean": {"rev-vdW-DF2": -1.39, "r²SCAN+rVV10": -1.56, "optB88-vdW": -1.38, "RPBE": -1.21}}, "rates": {"about": "By transition-state theory, at kT/h over the highest in free energy of the top and the two sides, with no tunnelling, diffusion or count of equivalent paths. Where two fragments meet, a constant is per site, and is to be multiplied by both coverages. The adsorbate's atoms vibrate harmonically on a rigid slab, with imaginary modes and those under 50 cm⁻¹ raised to that, which understates the entropy of what is loosely bound. They leave out the layer's own vibrations and the entropy of its arrangements.", "°C": [200, 300, 400], "forward": {"rev-vdW-DF2_zero_point_change_to_the_top_eV": -0.04, "rev-vdW-DF2_prefactor_over_the_top_at_300_°C_per_s": "1.4e+12", "log10_rate_constant_per_s": {"rev-vdW-DF2": [1.2, 3.1, 4.5], "r²SCAN+rVV10": [0.8, 2.8, 4.2], "optB88-vdW": [0.9, 2.9, 4.3], "RPBE": [-2.2, 0.3, 2.1], "range": [3.4, 2.8, 2.4], "range_without_RPBE": [0.4, 0.3, 0.3]}}, "backward": {"rev-vdW-DF2_zero_point_change_to_the_top_eV": -0.03, "rev-vdW-DF2_prefactor_over_the_top_at_300_°C_per_s": "3.7e+12", "log10_rate_constant_per_s": {"rev-vdW-DF2": [-14.4, -9.7, -6.3], "r²SCAN+rVV10": [-16.4, -11.3, -7.7], "optB88-vdW": [-14.6, -9.9, -6.5], "RPBE": [-16.7, -11.6, -8.0], "range": [2.3, 1.9, 1.7], "range_without_RPBE": [2.0, 1.6, 1.4]}}, "from_the_gas": {"about": "Of an ideal gas that is trapped at every collision, and then either leaves or takes this step, on 15 sites a nm². It assumes a free way to where the path begins, which may be a ready hole in the layer, so the real chance may be orders of magnitude lower.", "collisions_per_site_and_s_at_10_Pa": [6900.0, 6300.0, 5800.0], "log10_chance_per_collision_if_the_way_in_is_free": {"rev-vdW-DF2": [-9.7, -8.6, -7.7], "r²SCAN+rVV10": [-10.0, -8.8, -7.9], "optB88-vdW": [-8.2, -7.3, -6.7], "RPBE": [-22.1, -18.7, -16.4], "range": [13.9, 11.4, 9.7], "range_without_RPBE": [1.8, 1.5, 1.2]}}}, "in_rev-vdW-DF2": {"apart": {"SiHCl3*": "no bond to the slab", "Cl*": "Cl to 1 Si", "SiHCl2*": "Si to 1 Si"}, "along_the_path": {"before": {"eV_against_the_top_on_the_structures_mesh": -0.52, "parting_Si2–Cl5_Å": 2.05, "bonded": "it lies clear of the slab"}, "top": {"eV_against_the_top_on_the_structures_mesh": 0.0, "parting_Si2–Cl5_Å": 2.17, "bonded": "Si to 1 Si"}, "after": {"eV_against_the_top_on_the_structures_mesh": -1.28, "parting_Si2–Cl5_Å": 3.43, "bonded": "Si to 1 Si; Cl to 1 Si"}}, "at_the_top": {"bonds_to_the_slab_Å": {"Si2–Si(s)": [2.86]}, "own_bonds_Å": {"Cl1–Si2": 2.1, "Si2–H3": 1.5, "Si2–Cl4": 2.08, "Si2–Cl5": 2.17}, "bader_charge_e": -0.28, "bader_charges_e": {"Cl1": -0.73, "Si2": 2.48, "H3": -0.59, "Cl4": -0.74, "Cl5": -0.7}, "work_function_eV": {"the_layer_alone": 3.83, "with_it": 4.29}, "wavenumbers_cm-1": "163i 31 38 47 58 113 147 175 193 286 423 508 626 753 2014", "to_the_nearest_spectators_Å": ["Cl1–H(l) 2.89", "Cl4–H(l) 2.93", "Cl5–H(l) 2.97"]}}, "notes": ["Some of the clean face's values are from a cell of another width.", "In RPBE the reactant lies above the free molecule at this structure, so barriers and rates from that state mean little there."], "run_times": ["a search for a fragment's layers with the learned potential PET-MAD (200 atoms): 2,948 s on 16 vCPUs (AMD EPYC).", "anneals by molecular dynamics, and relaxations with a learned potential, and not DFT (168 atoms): 89 s on one shared H100.", "relaxations with a learned potential, and not DFT (168 atoms): 2 s on one shared H100.", "rev-vdW-DF2 relaxation of a slab in our DFT code, 5 runs (168 atoms): 301 to 788 s each on 16 vCPUs (AMD EPYC, Intel Xeon).", "rev-vdW-DF2 single point on a slab in our DFT code, with a search for lower electronic states, 3 runs (168 to 173 atoms): 46 to 877 s each on 16 vCPUs (AMD EPYC).", "a search for a fragment's poses with the learned potential PET-MAD (125 atoms): 744 s on 16 vCPUs (Intel Xeon).", "a search for a step's saddles with the learned potential PET-MAD, 2 runs (125 to 173 atoms): 2,302 to 4,713 s each on 16 vCPUs (AMD EPYC, Intel Xeon).", "a search for a fragment's poses among spectators with the learned potential PET-MAD (173 atoms): 532 s on 16 vCPUs (AMD EPYC).", "rev-vdW-DF2 search for a saddle and its ends in our DFT code, with the learned potential PET-MAD choosing the steps (173 atoms): 2,044 s on 16 vCPUs (Intel Xeon).", "r²SCAN+rVV10 single point on a slab in our DFT code, with a search for lower electronic states, 2 runs (168 to 173 atoms): 475 to 799 s each on 16 vCPUs (AMD EPYC, Intel Xeon).", "optB88-vdW single point on a slab in our DFT code, with a search for lower electronic states, 2 runs (168 to 173 atoms): 131 to 157 s each on 16 vCPUs (AMD EPYC, Intel Xeon).", "RPBE single point on a slab in our DFT code, with a search for lower electronic states, 2 runs (168 to 173 atoms): 120 to 127 s each on 16 vCPUs (AMD EPYC).", "rev-vdW-DF2 force constants of an adsorbate by finite differences in our DFT code (173 atoms): 876 s on 16 vCPUs (AMD EPYC)."]}